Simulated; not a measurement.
{"what": "the S 2p, Si 2p and O 1s XPS lines at a defect", "defect": "a dangling bond on Si, backed by two O and one Si", "passivant": "SH", "place": "1.4 Å into the amorphous SiO₂ from interface 1, Si(110) under SiO₂", "stack": "SiO₂ on Si(110)", "series": ["XPS lines: one dangling bond's passivants (at H123, a dangling bond on Si, backed by two O and one Si) in a stack of SiO₂ on Si(110), by the passivant"], "model": "The clean cell has 231 atoms and is 10.9 × 11.5 Å in the plane. It repeats 19 Å of Si and 12 Å of amorphous SiO₂, with no vacuum. In the plane the Si has r²SCAN's lattice constant (a = 5.444 Å). The film is one small, fully bonded network of about 2.3 g/cm³, which stands in for the glass. The channel's atoms with one, two and three bonds to O number 10, 1 and 0 at interface 1, and 10, 0 and 0 at interface 2. The cell is one of 48 networks that were annealed by switching bonds under a model of springs, with six H atoms on chosen sorts of site. The learned potential PET-MAD relaxed the lowest, and r²SCAN chose among eight for a low energy, a clean gap, a small field in the channel and a usual density. The cell was aged until 47 anneals and pushes with PET-MAD proposed nothing that r²SCAN put 0.01 eV lower. r²SCAN then relaxed its atoms and its period. A real interface has many local structures, and this is only one.", "method": "XPS binding energies by ΔSCF in VASP 6.6.1, with plane waves to 420 eV and PAW potentials, in the screened hybrid HSE06, the meta-GGA r²SCAN and the GGA PBEsol, each self-consistent. A binding energy is the total energy with one core electron taken from one atom, less the ground state's, with the atoms held. The valence electrons relax about the hole. The hole is spherical and has no spin, and the other core electrons are frozen, so there are no multiplets, spin–orbit splittings, satellites or widths. The structures were relaxed beforehand in our DFT code's HSE06. The runs have the one k-point (¼, ¼, ¼). The electron leaves the cell, and the hole's periodic images are removed by this study's own solution of Komsa and Pasquarello's model, with the layers' calculated optical permittivities. That leaves a lone hole at its nearest interface, with the thick layer on each side going on for ever, and with any layer of under 8.5 Å between them as it is. No layer has free carriers. The defect has the lowest form that a search found near its site, from starts that were built by rule or proposed by learned potentials. It's named as it was built, and its bonds show what it became. Only a few of the added and near atoms have a hole. Most near ones were picked for a bond to an added atom or for the largest change of their potential in our DFT code, so they aren't typical. Each charge has the spin that a search for lower electronic states found in our DFT code, and keeps it with the hole. Of the charges that stayed at the defect, those given are up to three that HSE06 has lowest as the Fermi level crosses the gap of Si, with the one at its top, and the neutral one of a bare O vacancy. None under −4 was tried, and those over +4 only for some impurities and added protons. The defect's own images are removed by that model too, with static permittivities, and its cell is lined up with the clean stack at the far atoms. The PAW files are H, O, S_GW and Si_GW. VASP's warning from BRMIX comes once, as a charged cell's run starts from neutral atoms' densities, and is harmless there. Where mixing didn't settle, a run went on by direct minimisation, and any error from FEXCP is that first try's.", "known_errors": "Against measurements, this study's HSE06 values (r²SCAN's at metals) were off on average by 0.32 eV (28.4%) in 55 shifts of atoms at interfaces or defects (with the right sign in 50 of the 51 of 0.3 eV or more), 0.33 eV (12.1%) in 16 shifts between layers (with the right sign in 16 of the 16 of 0.3 eV or more) and 0.42 eV (42% of a typical shift of 1 eV) in 38 lines counted from another element's or from a metal's Fermi level. Our marks are 25% with nine right signs in ten for each of the first two groups, and 0.5 eV for the third. By those, the first misses. Without GeO₂'s values, whose miss led us to change Ge's PAW file, the first group was 0.29 eV (26.6%) off, and the first misses. 49 more measured values have no calculated one. A measured peak's assignment to a bonding is itself often inferred, and some were measured on another shell, as Ga's and Ge's 3d. Of the shifts in the first two groups, Si's 36 were 0.20 eV (10.8%) off; O's 12 were 0.50 eV (32.1%) off. As a test of the frozen core, HSE06's shifts between gas molecules were set against all-electron ΔSCF in PySCF: S 2p was, on average over 2 shifts, 0.52 eV (7%) too large; Si 2p was, on average over 5 shifts, 0.26 eV (12%) too large; O 1s was, on average over 15 shifts, 0.02 eV (1%) off. In r²SCAN, a cell of twice the area moved six shifts in three clean stacks by up to 0.04 eV (4% of a shift of 1 eV), and a 4 × 4 mesh of k-points by up to 0.01. A shift between two layers includes this model's interface dipole. Its error can only be judged from the band offsets, which have the functional's own error too. In our DFT code's HSE06 its barrier for holes from Si into amorphous SiO₂, as a mean over its interfaces, is 0.91 eV (20%) under the median of 4 laboratories' measurements. Over this study's defects the size checks average 0.02, 0.03 and 0.07 eV at charges 0, ±1 and ±2 (about 9, 3 and 6% of the initial-state changes), though far-reaching forms have none. At ±3 and ±4, where few have one, the correction for the defect's images averages 0.4 eV (25%). No higher charge has one, so those are the least sure. ", "conventions": "A shift is positive where the binding energy is higher, and counts from a layer's mean line in the clean stack: Si 2p from that of the Si and O 1s from that of the amorphous SiO₂. A mean line is that of the layer's regular inner atoms, with their mean initial state and the mean screening of up to three of them. A shift's initial-state part is that of the core's Kohn–Sham level in the ground state, and its final-state part is the rest, which comes from how the hole is screened. Each binding energy is calculated as a difference from the same line in a gas, and put on an absolute scale by the measured S 2p₃/₂ at 170.2 eV in H₂S (as given in Jolly, Lawrence Berkeley Laboratory report LBL-2565, 1974), Si 2p at 107.3 eV in SiH₄ (as given in Ozaki, arXiv:1607.05544, 2016) and O 1s at 539.9 eV in H₂O (as given in Huang, J. Chem. Theory Comput., 20, 7990, 2024). A shift uses no measured value. The valence edge of Si is its bulk's, at the layer's middle in the clean stack, in each functional's own bands, and a crystal's includes spin–orbit coupling. Its distance from this cell's last filled level is our DFT code's, with r²SCAN's for PBEsol. A measurement from the Fermi level is higher by that level's height over the edge. An IAO charge is an atom's charge in our DFT code's intrinsic atomic orbitals, in HSE06, without the hole. Atoms keep their numbers in the clean stack. A depth counts from the plane that divides two layers, which an interface's own atoms can lie on either side of. Both interfaces are Si(110) under SiO₂. Added atoms follow the last. A change is an atom's binding energy with the defect, less its own in the clean stack. Places in Å count from the defect's centre, with z across the layers.", "mean_lines_of_the_clean_stack": [{"line": "Si 2p", "layer": "Si", "inner_atoms": 72, "of_which_a_hole_counts_in_the_mean": 1, "shift_eV": "the zero", "Si 2p binding energy from the valence edge of Si, eV": {"HSE06": 99.14, "r²SCAN": 99.28, "PBEsol": 99.59}, "standard_deviation_of_their_initial_state_shifts_in_PBEsol_eV": 0.04, "slope_of_the_layer's_initial_state_shifts_along_z_in_PBEsol_eV_per_nm": 0.02, "part of the line that is screening by the other layers, in the continuum model, eV": 0.02}, {"line": "Si 2p", "layer": "amorphous SiO₂", "inner_atoms": 17, "of_which_a_hole_counts_in_the_mean": 3, "shift_eV": {"HSE06": 3.9, "r²SCAN": 4.02, "PBEsol": 3.65}, "Si 2p binding energy from the valence edge of Si, eV": {"HSE06": 103.04, "r²SCAN": 103.3, "PBEsol": 103.24}, "standard_deviation_of_their_initial_state_shifts_in_PBEsol_eV": 0.13, "slope_of_the_layer's_initial_state_shifts_along_z_in_PBEsol_eV_per_nm": 0.04, "part of the line that is screening by the other layers, in the continuum model, eV": -0.26}, {"line": "O 1s", "layer": "amorphous SiO₂", "inner_atoms": 34, "of_which_a_hole_counts_in_the_mean": 3, "shift_eV": "the zero", "O 1s binding energy from the valence edge of Si, eV": {"HSE06": 532.06, "r²SCAN": 532.38, "PBEsol": 532.55}, "standard_deviation_of_their_initial_state_shifts_in_PBEsol_eV": 0.11, "slope_of_the_layer's_initial_state_shifts_along_z_in_PBEsol_eV_per_nm": 0.04, "part of the line that is screening by the other layers, in the continuum model, eV": -0.22}], "the_same_atoms_in_the_clean_stack": [{"atom": "Si122", "place": "1.4 Å into the amorphous SiO₂ from interface 1", "bonds_angstrom": {"H123": 1.473, "O228": 1.619, "O189": 1.627, "Si113": 2.337}, "iao_charge": 1.2, "Si 2p shift, eV": {"HSE06": 1.9, "r²SCAN": 1.99, "PBEsol": 1.74}, "parts_of_PBEsol's_shift_eV": {"initial_state": 0.55, "final_state": 1.19}}, {"atom": "O222", "place": "2.8 Å into the amorphous SiO₂ from interface 1", "bonds_angstrom": {"Si154": 1.606, "Si156": 1.613}, "bond_angles_degrees": [168], "iao_charge": -0.92, "O 1s shift, eV": {"HSE06": -0.24, "r²SCAN": -0.23, "PBEsol": -0.22}, "parts_of_PBEsol's_shift_eV": {"initial_state": -0.06, "final_state": -0.16}}], "with_the_defect": [{"charge": "0", "net_spin_moment_mu_B": 0, "Fermi levels at which our DFT code's HSE06 has it lowest of the charges that stayed at the defect, in eV over the valence edge of Si where that layer comes nearest, in a gap of 1.13 eV": [0.0, 1.13], "place": "2.1 Å into the amorphous SiO₂ from interface 1", "new_bonds_angstrom": {"Si122–S232": 2.11, "S232–H233": 1.34}, "atoms_with_a_hole": [{"atom": "S232", "which": "added", "place": "2.8 Å into the amorphous SiO₂ from interface 1", "bonds_angstrom": {"H233": 1.341, "Si122": 2.106}, "bond_angles_degrees": [95], "iao_charge": -0.28, "S 2p₃/₂ binding energy from the valence edge of Si, eV": {"HSE06": 162.28, "r²SCAN": 162.54, "PBEsol": 162.7}}, {"atom": "Si122", "which": "bonded to the added S", "place": "1.3 Å into the amorphous SiO₂ from interface 1", "bonds_angstrom": {"O228": 1.611, "O189": 1.617, "S232": 2.106, "Si113": 2.332}, "iao_charge": 1.23, "Si 2p shift, eV": {"HSE06": 2.25, "r²SCAN": 2.31, "PBEsol": 2.05}, "parts_of_PBEsol's_shift_eV": {"initial_state": 0.98, "final_state": 1.07}, "change_eV": {"HSE06": 0.34, "r²SCAN": 0.32, "PBEsol": 0.31}, "parts_of_PBEsol's_change_eV": {"initial_state": 0.43, "final_state": -0.12}}, {"atom": "O222", "which": "3.5 Å from the defect's centre", "place": "2.8 Å into the amorphous SiO₂ from interface 1", "bonds_angstrom": {"Si154": 1.613, "Si156": 1.627}, "bond_angles_degrees": [160], "iao_charge": -0.92, "O 1s shift, eV": {"HSE06": -0.05, "r²SCAN": -0.04, "PBEsol": -0.06}, "parts_of_PBEsol's_shift_eV": {"initial_state": 0.2, "final_state": -0.26}, "change_eV": {"HSE06": 0.19, "r²SCAN": 0.19, "PBEsol": 0.16}, "parts_of_PBEsol's_change_eV": {"initial_state": 0.27, "final_state": -0.11}}], "near_atoms_angstrom": {"S232": [-0.44, -0.24, 0.62], "H233": [-0.52, 1.04, 0.24], "Si122": [0.96, -0.79, -0.86], "O228": [2.08, 0.36, -0.77], "O189": [1.44, -2.25, -0.36], "O193": [-2.07, 1.36, -1.75], "H129": [0.66, 0.58, 2.96], "Si113": [0.11, -0.81, -3.03], "Si154": [2.32, 1.95, -0.81], "O222": [2.2, 2.58, 0.67], "O163": [-2.31, 0.04, 2.57], "O197": [1.24, 2.77, -1.69], "Si118": [-1.14, 1.2, -3.11], "O202": [-1.48, -2.67, 1.82], "Si130": [-2.56, -1.55, 2.3], "Si155": [-3.17, 2.08, -0.82], "O177": [-2.49, 3.04, 0.28], "O207": [-3.95, 0.92, 0.0], "O175": [-3.65, -1.56, 1.09], "Si157": [2.28, -3.54, -0.88], "O226": [3.52, -2.98, -1.73]}, "PBEsol's initial-state changes of the near atoms' lines, with no hole, eV": {"Si122 2p": 0.43, "O228 1s": 0.14, "O189 1s": 0.19, "O193 1s": 0.08, "Si113 2p": 0.14, "Si154 2p": 0.09, "O222 1s": 0.27, "O163 1s": -0.15, "O197 1s": 0.16, "Si118 2p": 0.07, "O202 1s": -0.05, "Si130 2p": 0.04, "Si155 2p": 0.07, "O177 1s": 0.12, "O207 1s": 0.07, "O175 1s": 0.02, "Si157 2p": 0.05, "O226 1s": 0.08}}], "agreement_of_the_functionals_on_the_changes": {"margin": 0.1, "all methods": {"on_each_atom's_sign": {"agree": 2, "disagree": 0}, "on_each_pair's_order": {"agree": 1, "disagree": 0}}, "r²SCAN against HSE06": {"on_each_atom's_sign": {"agree": 2, "disagree": 0}, "on_each_pair's_order": {"agree": 1, "disagree": 0}, "mean_difference": -0.01, "mean_absolute_difference_as_percent_of_the_mean_size": 3.8, "mean_absolute_difference_in_changes_between_atoms_as_percent_of_their_mean_size": 13.3}, "PBEsol against HSE06": {"on_each_atom's_sign": {"agree": 2, "disagree": 0}, "on_each_pair's_order": {"agree": 1, "disagree": 0}, "mean_difference": -0.03, "mean_absolute_difference_as_percent_of_the_mean_size": 11.3, "mean_absolute_difference_in_changes_between_atoms_as_percent_of_their_mean_size": 0.0}}, "median minutes for one hole on 32 CPUs, with each functional starting from the last one's orbitals": {"PBEsol": 3.0, "r²SCAN": 4.0, "HSE06": 13.2}, "run_times": ["single points of the ground state in VASP, in PBEsol, then r²SCAN, then HSE06, 2 runs (231 to 232 atoms): 1,434 to 1,590 s each on 32 vCPUs (AMD EPYC).", "single points with a core hole in VASP, in PBEsol, then r²SCAN, then HSE06, 12 runs (231 to 232 atoms): 803 to 1,592 s each on 32 vCPUs (AMD EPYC, Intel Xeon)."]}